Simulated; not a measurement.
{"formula": "BaLa2In2S7", "space_group": "Pbam", "property": "relaxed structure and ground state", "method": {"name": "r²SCAN+rVV10", "program": "dft", "in_general": "The crystal is relaxed with density functional theory in a plane-wave PAW code, using r²SCAN+rVV10, with spin. That is r²SCAN, a meta-GGA functional, with the nonlocal rVV10 term for dispersion forces. DFT starts from a learned potential's guess (PET-MAD or PET-OMat) where that lies near the starting structure, and from the starting structure too where the guess goes far. A few collinear magnetic orders are tried wherever a moment survives, and the relaxation keeps the starting symmetry unless such an order lowers it. All this is at 0 K, for perfectly ordered crystals, without zero-point energy, spin–orbit coupling or a Hubbard U."}, "values": {"volume_Å3_per_atom": 24.45, "density_g_per_cm3": 4.92, "formation_energy_eV_per_atom": -1.855, "cohesive_energy_eV_per_atom": 4.98, "band_gap_eV": 1.69, "least_direct_gap_eV": 1.69, "magnetic_order": "none"}, "structure": {"cell": {"a": 11.597, "b": 12.413, "c": 4.077}, "sites": [["Ba", "2a", 0, 0, 0], ["La", "4g", 0.12, 0.355, 0], ["In", "4h", 0.2088, 0.6214, 0.5], ["S", "2d", 0, 0.5, 0.5], ["S", "4g", 0.1401, 0.7155, 0], ["S", "4h", 0.0846, 0.194, 0.5], ["S", "4h", 0.2126, 0.9365, 0.5]], "relaxed_in": "r²SCAN+rVV10", "starting_structure": "a calculated one from the Open Quantum Materials Database", "before_relaxation": {"space_group": "Pbam", "cell": {"a": 11.69, "b": 12.489, "c": 4.09}, "sites": [["Ba", "2a", 0, 0, 0], ["La", "4g", 0.1188, 0.3562, 0], ["In", "4h", 0.2098, 0.622, 0.5], ["S", "2d", 0, 0.5, 0.5], ["S", "4g", 0.1402, 0.7166, 0], ["S", "4h", 0.0841, 0.1959, 0.5], ["S", "4h", 0.2139, 0.9366, 0.5]]}}, "notes_on_the_results": {"notes": ["Relaxed BaLa₂In₂S₇: space group Pbam, 24 atoms in the primitive cell, 24.45 Å³ per atom, 4.92 g/cm³", "Neighbours: Ba has 10 S (4 at 3.29, 4 at 3.30 and 2 at 3.89 Å). La has 8 S at 2.88 to 3.28 Å. In has 5 S at 2.47 to 2.85 Å. S1 has 2 In at 2.85 Å and 4 La at 3.05 Å. S2 has 2 In at 2.48 Å (111° apart), 2 La at 3.14 and 3.28 Å and 1 Ba at 3.89 Å. S3 and S4 have 1 In at 2.47 to 2.56 Å, 2 La at 2.88 to 2.99 Å and 2 Ba at 3.29 to 3.30 Å.", "Formation energy: −1.855 eV per atom, from bcc Ba (space group Im-3m), double hcp La (space group P6_3/mmc), fcc In (space group Fm-3m) and orthorhombic S₈ (space group Fddd).", "Magnetism: no moments survive from a start with parallel spins.", "Band gap (r²SCAN+rVV10): 1.69 eV, direct, at Γ."]}, "run_times": {"this_calculation": ["The learned potential PET-MAD, first guess at the structure, which DFT may not use (24 atoms): 12 s on 4 vCPUs (AMD EPYC).", "r²SCAN+rVV10 single point, 2 runs (24 atoms): 11 s (20 k-points, spin-polarised) and 13 s (84 k-points) on 16 vCPUs.", "r²SCAN+rVV10 relaxation (24 atoms, 20 k-points, 7 steps): 18 s on 16 vCPUs (AMD EPYC).", "r²SCAN+rVV10 single point with band energies (24 atoms, 20 k-points, bands at 54 k-points): 57 s on 16 vCPUs (Intel Xeon).", "r²SCAN+rVV10 single point with band energies (24 atoms, 20 k-points, bands at 4 k-points): 27 s on 4 vCPUs (Intel Xeon).", "Together these used 29 vCPU-minutes."]}}